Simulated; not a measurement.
{"formula": "CuCl", "space_group": "F-43m", "property": "relaxed structure and ground state", "method": {"name": "MS2", "program": "VASP 6.6.1", "in_general": "The crystal is relaxed with density functional theory in VASP, a plane-wave PAW code, using MS2, a meta-GGA functional, with spin. DFT starts from a learned potential's guess (PET-MAD or PET-OMat) where that lies near the starting structure, and from the starting structure too where the guess goes far. A few collinear magnetic orders are tried wherever a moment survives, and the relaxation keeps the starting symmetry unless such an order lowers it. All this is at 0 K, for perfectly ordered crystals, without zero-point energy, spin–orbit coupling, a Hubbard U or long-range dispersion forces. VASP gives the energies, forces and stresses, and our own optimiser moves the atoms and the cell, with the stress corrected for the finite cutoff. In our tests, runs on one structure settled in states up to 0.17 eV per atom apart, and volumes were up to 8% too small."}, "values": {"volume_Å3_per_atom": 19.33, "density_g_per_cm3": 4.25, "formation_energy_eV_per_atom": -0.275, "band_gap_eV": 0.65, "least_direct_gap_eV": 0.65, "magnetic_order": "none"}, "structure": {"cell": {"a": 5.367}, "sites": [["Cu", "4a", 0, 0, 0], ["Cl", "4c", 0.25, 0.25, 0.25]], "relaxed_in": "MS2", "starting_structure": "a measured one from the Crystallography Open Database", "before_relaxation": {"space_group": "F-43m", "cell": {"a": 5.42}, "sites": [["Cu", "4a", 0, 0, 0], ["Cl", "4c", 0.25, 0.25, 0.25]]}}, "measured": ["Measured at an unlisted temperature: a = 5.420 Å (Hull and Keen, Physical Review B, 1994; COD 9013925). The relaxed volume is 2.9% smaller."], "notes_on_the_results": {"notes": ["Relaxed CuCl: space group F-43m, 2 atoms in the primitive cell, 19.33 Å³ per atom, 4.25 g/cm³", "Neighbours: Cu has 4 Cl at 2.32 Å [CuCl₄ tetrahedron]. Cl has 4 Cu at 2.32 Å. The shortest Cu–Cu distance is 3.80 Å.", "Formation energy: −0.275 eV per atom, from fcc Cu (space group Fm-3m) and Cl₂ molecules.", "Magnetism: no moments. No lower state came from starting with parallel or opposed spins.", "Band gap (MS2): 0.65 eV, direct, at Γ."]}, "run_times": {"this_calculation": ["VASP, MS2 single point, 5 runs: from 19 s (2 atoms, 6×6×6 k-mesh, light settings) to 60 s (4 atoms, 108 k-points, spin-polarised, light settings) on 4 vCPUs (AMD EPYC), summing to 3.1 min.", "The learned potential PET-OMat, finite-difference Hessian to precondition DFT's relaxation (2 atoms): 9 s on 4 vCPUs (AMD EPYC).", "VASP, MS2 relaxation (2 atoms, 6×6×6 k-mesh, 3 steps): 92 s on 4 vCPUs (AMD EPYC).", "VASP, MS2 single point with band energies (2 atoms, 8×8×8 k-mesh, bands at 110 k-points): 93 s on 4 vCPUs (Intel Xeon).", "Together these used 25 vCPU-minutes."]}}